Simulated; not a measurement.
{"formula": "Sr3Rh7Zn2", "space_group": "R-3m", "property": "optical response and colour of a metal", "method": {"name": "r²SCAN", "program": "dft", "known_error": "In our tests on 21 metals, its reflectance near 633 nm missed the measured one by 4 percentage points in the median, but by 19 to 28 in copper, TiN and AuAl₂, and in an earlier test by 38 in VN."}, "notes": ["The spectrum is that of independent particles, without local fields or spin–orbit coupling. The free electrons' damping isn't calculated, but taken as 0.1 eV. The transitions between bands are smeared by 0.1 eV, and their lifetimes, which would smooth peaks and dips, are left out.", "A reflectance is a flat surface's at normal incidence, and the colour is that of its mirror reflection in daylight. They and ε are means over polarisations. The film is free-standing and has that mean ε, and the sunlight is AM1.5G. The sphere is far smaller than the wavelength, and a value for a range is a mean over photon energy.", "The lowest plasmon is taken as the first energy at which ε₁ rises through zero with an ε₂ under 2, or under 5 if that zero is sharp. The strongest peak of energy loss can lie far higher. Over 8 eV ε₁ often grazes zero, so the plasmon can be many eV wide, and another zero could have counted. Its energy hasn't been tested against measurement."], "structure": {"cell": {"a": 5.463, "c": 25.179}, "sites": [["Sr", "3a", 0, 0, 0], ["Sr", "6c", 0, 0, 0.1401], ["Rh", "3b", 0, 0, 0.5], ["Rh", "18h", 0.1648, 0.8352, 0.2521], ["Zn", "6c", 0, 0, 0.3347]], "relaxed_in": "r²SCAN", "starting_structure": "a calculated one from the Alexandria database"}, "values": {"unscreened_plasma_energy_of_free_electrons_eV": 3.11, "least_unscreened_plasma_energy_over_polarisations_eV": 1.85, "polarisation_of_plasmon_and_onset": "across c", "lowest_plasmon_eV": 21.69, "interband_onset_eV": null, "reflectance_percent": {"450 nm": 60, "550 nm": 65, "633 nm": 68, "650 nm": 68}, "permittivity_at_633_nm": {"ε1": -12, "ε2": 24}, "interband_ε2": {"0.5 eV": 72, "0.75 eV": 68, "1 eV": 54, "1.25 eV": 52, "1.5 eV": 31, "2 eV": 22, "3 eV": 9.2, "5 eV": 5.2}, "plasmonic_quality_−ε1/ε2_at_633_nm": 0.52, "colour_CIELAB": {"L*": 85, "a*": 1, "b*": 5, "C*": 5}, "sunlight_absorbed_by_an_opaque_piece_percent": 33, "daylight_through_a_10_nm_film_percent": 22, "width_of_hyperbolic_range_eV": 0.0, "absorption_of_a_small_sphere_in_water_um2_per_um3": {"400 to 700 nm": 18, "700 to 1350 nm": 3.6}, "mean_interband_ε2_from_800_to_2500_nm": 55}, "ground_state": {"method": "r²SCAN", "program": "dft", "energy_above_hull_meV_per_atom": 0, "magnetic_order": "none"}, "notes_on_the_results": {"notes": ["The free electrons' plasma energy is 3.11 eV (3.6 across c and 1.9 along c). The plasmon is given for light polarised across c, where the crystal conducts best. That polarisation's ε₁ first rises through zero at 8.24 eV, but with an ε₂ of 2.4 that is too damped to count as a plasmon. With such a loss a zero counts only if its width is under a fifth of its energy, and this one's width is more than that energy. The lowest zero that is sharp, or has little loss, is the plasmon at 21.69 eV.", "For light polarised across c, the ε₂ of the transitions between bands is already over 1 at 0.3 eV, the lowest energy that is looked at, so no onset is given. A clear window, in which it stays under 1 just above the plasmon, is looked for only where the plasmon lies under 5 eV.", "The absorption of a small sphere of it in water has no strong, clear peak between 0.5 and 5 eV, but rises to 91 μm² per μm³ by 5 eV. The sphere's plasmon needs ε₁ near −3.5 and a small ε₂.", "From 0.3 eV, the lowest energy that is looked at, to 1.22 eV, ε₁ is negative for one polarisation and positive for another. But to count as hyperbolic it has to be larger in size than ε₂ in both, and no such range is 0.05 eV wide. Within that stretch it comes nearest at 0.35 eV, where ε is −56 + 139i across c and 24 + 61i along c."]}, "run_times": {"this_property": ["r²SCAN single point with independent-particle optics (12 atoms, 320 k-points, 202 bands, k·p interpolation between the k-points): 3.9 min on 4 vCPUs (AMD EPYC)."]}}